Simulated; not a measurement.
{"formula": "Ca5P8", "space_group": "C2/m", "property": "band gap under pressure", "method": {"name": "r²SCAN, from cells of slightly less and more volume with the shape and atoms relaxed, at 0 K", "program": "dft", "known_error": "In our tests of r²SCAN on nine mostly stiff crystals without moments, the gap's dE/d ln V was on average 1.0 eV from the measured one and its dE/dP 7 meV per GPa, though a soft crystal's error per GPa can be many times that."}, "notes": ["The remaining notes are on the crystal's structure and ground state.", "The gap in r²SCAN is typically 20 to 30% too narrow, by our tests."], "values": {"gap_slope_with_pressure_meV_per_GPa": -26.1, "gap_slope_with_log_volume_eV": 1.47, "least_direct_gap_slope_with_log_volume_eV": 1.58, "hydrostatic_bulk_modulus_GPa": 56.4}, "structure": {"cell": {"a": 6.911, "b": 11.9, "c": 7.487, "beta": 108.19}, "sites": [["Ca", "2a", 0, 0, 0], ["Ca", "4g", 0, 0.3251, 0], ["Ca", "4h", 0, 0.1654, 0.5], ["P", "4i", 0.2784, 0, 0.7422], ["P", "4i", 0.4474, 0, 0.3367], ["P", "8j", 0.2315, 0.3476, 0.7401]], "relaxed_in": "r²SCAN", "starting_structure": "a calculated one from the Materials Project"}, "ground_state": {"method": "r²SCAN", "program": "dft", "energy_above_hull_meV_per_atom": 0, "band_gap_eV": 1.41, "magnetic_order": "none"}, "notes_on_the_results": {"notes": ["With 2% less and more volume (steps of 0.02 in ln V), and the shape and atoms relaxed, the pressure changes by +1.18 and −1.08 GPa, which is a bulk modulus of 56.4 GPa. Each 1% of volume changes a by 0.34%, b by 0.32% and c by 0.35%, and the angles too.", "The r²SCAN gap changes by −30 meV when squeezed and by +28 meV when stretched, so dE/d ln V is 1.47 eV and dE/dP is −26.1 meV per GPa.", "The least direct gap changes by −33 meV when squeezed and by +31 meV when stretched, so its dE/d ln V is 1.58 eV and its dE/dP is −28.0 meV per GPa."]}, "run_times": {"this_property": ["r²SCAN relaxation in a fixed cell, 7 runs (13 atoms, 160 k-points): from 12 s (3 steps) to 62 s (5 steps) on 16 vCPUs (AMD EPYC), summing to 3.3 min.", "r²SCAN single point with band energies, 3 runs (13 atoms, 32 k-points, bands at 61 k-points): 4 to 7 s each on 16 vCPUs (AMD EPYC), summing to 15 s.", "Together these used 57 vCPU-minutes."]}}